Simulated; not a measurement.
{"material": "amorphous Ga₂Ge₂O₇ on 4H-SiC", "family": "amorphous insulators on GaN and silicon carbide", "design": {"channel": "4H-SiC", "host": "Ge", "guest": "Ga", "share": 0.5, "nitrogen": 0}, "what": "one periodic stack of amorphous Ga₂Ge₂O₇ and 4H-SiC(0001), with two interfaces", "formula": "Ga20C120Ge20H24O82Si120", "method": "Quenched from the melt with the learned potential PET-MAD, and partly relaxed in r²SCAN with the channel's inner planes held. The barriers use this stack's line-up, HSE06 edges for the channel, and dielectric-dependent PBE0 edges for the vibrating glass. The channel is two mirrored halves, whose backs are capped with hydrogen and face each other across a gap.", "check_against_measurements": {"summary": "Barriers for holes were compared with 18 photoemission values from three groups, mostly of simple oxides on GaN. A change of insulator within one group's values was 0.63 eV off, against 1.03 eV for predicting no change, but among the metal oxides alone it was hardly better than predicting no change. Barriers for electrons failed the same check (1.6 eV off, no better than no change), and oxynitrides, the interface's own dipole and the other properties are unchecked.", "properties": {"barrier for holes": {"bar": "missed, with an error in a change of 0.63 eV, where 0.5 was allowed and predicting no change gives 1.03", "least_change_taken_as_resolved": "0.65 eV"}}, "failed": {"barrier for electrons": "an error in a change of 1.63 eV, against a bar of 0.50 and 1.60 for predicting no change"}}, "known_limit": "Against 12 measured cases on GaN and SiC, ten of this method's conduction edges were within about 0.8 eV, as often high as low. MgO's was about 3 eV too low, and that of an oxide of Al and Ti 1.5 eV too high. So a change in the barrier for electrons between insulators was no better than predicting none.", "caveats": ["By our own rule, a cell is partly crystallised if its cations' strongest Bragg peak is over half a perfect crystal's. Glassy ones have 0.15 to 0.4 of it, and some lie between.", "The hybrid's gaps of these glasses can miss those of real films by about 2 eV either way. Silica's is 9.9 eV against a measured 8.9 (Afanas'ev and Stesmans, 2000), and MgO's barriers on GaN are 2.3 eV for holes and 0.1 for electrons, against a measured 1.2 and 2.8 (Supardan and colleagues, 2019)."], "quench_ps": 14.4, "partly_crystallised": false, "strongest_bragg_peak_of_the_cations": 0.269, "barriers_ev": {"electrons": -0.747, "holes": 3.312}, "r2scan_gap_at_one_k_point_ev": 1.716, "largest_force_left_ev_angstrom": 0.064, "structure_from_learned_potential": {"lattice_angstrom": [[9.228, 5.328, 0.0], [-9.228, 5.328, 0.0], [0.0, 0.0, 47.279]], "sites_fractional": [["Si", 0.0037, 0.5019, 0.5807], ["Si", 0.1687, 0.8366, 0.5791], ["Si", 0.0072, 0.0124, 0.5818], ["Si", 0.1722, 0.3416, 0.5791], ["Si", 0.3369, 0.6721, 0.578], ["Si", 0.3433, 0.1723, 0.5806], ["Si", 0.5007, 0.5046, 0.578], ["Si", 0.6688, 0.8351, 0.5807], ["Si", 0.5016, 0.9999, 0.5781], ["Si", 0.6704, 0.3362, 0.5798], ["Si", 0.8311, 0.6681, 0.5819], ["Si", 0.8364, 0.1709, 0.5809], ["C", 0.1681, 0.6692, 0.566], ["C", 0.3355, 0.0035, 0.5658], ["C", 0.1745, 0.1733, 0.5674], ["C", 0.3356, 0.5053, 0.5653], ["C", 0.5041, 0.8356, 0.5653], ["C", 0.5046, 0.3382, 0.5663], ["C", 0.6684, 0.6692, 0.5661], ["C", 0.8369, 0.0038, 0.5677], ["C", 0.6687, 0.1686, 0.5666], ["C", 0.8367, 0.5039, 0.5674], ["C", 0.0005, 0.8386, 0.5687], ["C", 0.0028, 0.3356, 0.5663], ["Si", 0.1665, 0.6667, 0.5264], ["Si", 0.3335, 0.0007, 0.5263], ["Si", 0.1678, 0.1674, 0.527], ["Si", 0.3334, 0.5009, 0.5258], ["Si", 0.501, 0.8336, 0.526], ["Si", 0.5008, 0.3339, 0.5264], ["Si", 0.6673, 0.6672, 0.5266], ["Si", 0.834, 0.0006, 0.5273], ["Si", 0.6673, 0.1671, 0.5266], ["Si", 0.8339, 0.5009, 0.5272], ["Si", 0.9995, 0.8343, 0.5275], ["Si", 0.0001, 0.3335, 0.5267], ["C", 0.1667, 0.5, 0.5132], ["C", 0.3333, 0.8333, 0.5132], ["C", 0.1667, 1.0, 0.5132], ["C", 0.3333, 0.3333, 0.5132], ["C", 0.5, 0.6667, 0.5132], ["C", 0.5, 0.1667, 0.5132], ["C", 0.6667, 0.5, 0.5132], ["C", 0.8333, 0.8333, 0.5132], ["C", 0.6667, 1.0, 0.5132], ["C", 0.8333, 0.3333, 0.5132], ["C", 0.0, 0.6667, 0.5132], ["C", 0.0, 0.1667, 0.5132], ["Si", 0.1667, 0.5, 0.4731], ["Si", 0.3333, 0.8333, 0.4731], ["Si", 0.1667, 1.0, 0.4731], ["Si", 0.3333, 0.3333, 0.4731], ["Si", 0.5, 0.6667, 0.4731], ["Si", 0.5, 0.1667, 0.4731], ["Si", 0.6667, 0.5, 0.4731], ["Si", 0.8333, 0.8333, 0.4731], ["Si", 0.6667, 1.0, 0.4731], ["Si", 0.8333, 0.3333, 0.4731], ["Si", 0.0, 0.6667, 0.4731], ["Si", 0.0, 0.1667, 0.4731], ["C", 0.1667, 0.6667, 0.4598], ["C", 0.3333, 0.0, 0.4598], ["C", 0.1667, 0.1667, 0.4598], ["C", 0.3333, 0.5, 0.4598], ["C", 0.5, 0.8333, 0.4598], ["C", 0.5, 0.3333, 0.4598], ["C", 0.6667, 0.6667, 0.4598], ["C", 0.8333, 0.0, 0.4598], ["C", 0.6667, 0.1667, 0.4598], ["C", 0.8333, 0.5, 0.4598], ["C", 0.0, 0.8333, 0.4598], ["C", 0.0, 0.3333, 0.4598], ["Si", 0.1667, 0.6667, 0.4198], ["Si", 0.3333, 0.0, 0.4198], ["Si", 0.1667, 0.1667, 0.4198], ["Si", 0.3333, 0.5, 0.4198], ["Si", 0.5, 0.8333, 0.4198], ["Si", 0.5, 0.3333, 0.4198], ["Si", 0.6667, 0.6667, 0.4198], ["Si", 0.8333, 0.0, 0.4198], ["Si", 0.6667, 0.1667, 0.4198], ["Si", 0.8333, 0.5, 0.4198], ["Si", 0.0, 0.8333, 0.4198], ["Si", 0.0, 0.3333, 0.4198], ["C", 1.0, 0.5, 0.4067], ["C", 0.1667, 0.8333, 0.4067], ["C", 0.0, 0.0, 0.4067], ["C", 0.1667, 0.3333, 0.4067], ["C", 0.3333, 0.6667, 0.4067], ["C", 0.3333, 0.1667, 0.4067], ["C", 0.5, 0.5, 0.4067], ["C", 0.6667, 0.8333, 0.4067], ["C", 0.5, 1.0, 0.4067], ["C", 0.6667, 0.3333, 0.4067], ["C", 0.8333, 0.6667, 0.4067], ["C", 0.8333, 0.1667, 0.4067], ["Si", 1.0, 0.5, 0.3666], ["Si", 0.1667, 0.8333, 0.3666], ["Si", 0.0, 0.0, 0.3666], ["Si", 0.1667, 0.3333, 0.3666], ["Si", 0.3333, 0.6667, 0.3666], ["Si", 0.3333, 0.1667, 0.3666], ["Si", 0.5, 0.5, 0.3666], ["Si", 0.6667, 0.8333, 0.3666], ["Si", 0.5, 1.0, 0.3666], ["Si", 0.6667, 0.3333, 0.3666], ["Si", 0.8333, 0.6667, 0.3666], ["Si", 0.8333, 0.1667, 0.3666], ["C", 0.1667, 0.6667, 0.3533], ["C", 0.3333, 0.0, 0.3533], ["C", 0.1667, 0.1667, 0.3533], ["C", 0.3333, 0.5, 0.3533], ["C", 0.5, 0.8333, 0.3533], ["C", 0.5, 0.3333, 0.3533], ["C", 0.6667, 0.6667, 0.3533], ["C", 0.8333, 0.0, 0.3533], ["C", 0.6667, 0.1667, 0.3533], ["C", 0.8333, 0.5, 0.3533], ["C", 0.0, 0.8333, 0.3533], ["C", 0.0, 0.3333, 0.3533], ["H", 0.1667, 0.6667, 0.3306], ["H", 0.3333, 0.0, 0.3306], ["H", 0.1667, 0.1667, 0.3306], ["H", 0.3333, 0.5, 0.3306], ["H", 0.5, 0.8333, 0.3306], ["H", 0.5, 0.3333, 0.3306], ["H", 0.6667, 0.6667, 0.3306], ["H", 0.8333, 0.0, 0.3306], ["H", 0.6667, 0.1667, 0.3306], ["H", 0.8333, 0.5, 0.3306], ["H", 0.0, 0.8333, 0.3306], ["H", 0.0, 0.3333, 0.3306], ["Si", 0.9968, 0.5007, 0.001], ["Si", 0.1602, 0.8323, 0.9999], ["Si", 0.9984, 0.0024, 0.0012], ["Si", 0.166, 0.3352, 0.0007], ["Si", 0.3312, 0.675, 0.9974], ["Si", 0.3251, 0.1699, 0.9981], ["Si", 0.5011, 0.503, 0.9978], ["Si", 0.6658, 0.8397, 0.9997], ["Si", 0.4991, 0.0031, 0.001], ["Si", 0.6621, 0.3339, 0.0001], ["Si", 0.8329, 0.6693, 0.0017], ["Si", 0.8321, 0.1706, 0.0026], ["C", 0.1641, 0.6678, 0.0132], ["C", 0.3298, 0.0024, 0.0116], ["C", 0.164, 0.1691, 0.0142], ["C", 0.3341, 0.5061, 0.011], ["C", 0.498, 0.8356, 0.0133], ["C", 0.4946, 0.334, 0.0126], ["C", 0.6652, 0.671, 0.0125], ["C", 0.8319, 0.0029, 0.014], ["C", 0.6646, 0.1689, 0.0142], ["C", 0.8309, 0.5005, 0.0141], ["C", 0.9984, 0.8359, 0.0141], ["C", 0.9996, 0.3362, 0.0139], ["Si", 0.1666, 0.6669, 0.053], ["Si", 0.3327, 0.0007, 0.0526], ["Si", 0.1668, 0.1673, 0.0535], ["Si", 0.3341, 0.5017, 0.0522], ["Si", 0.4993, 0.8331, 0.0531], ["Si", 0.4985, 0.3333, 0.0526], ["Si", 0.6659, 0.6673, 0.0528], ["Si", 0.8329, 0.0001, 0.0536], ["Si", 0.666, 0.167, 0.0537], ["Si", 0.8329, 0.5, 0.0535], ["Si", 1.0, 0.8336, 0.0536], ["Si", 0.0001, 0.3339, 0.0537], ["C", 0.1667, 0.5, 0.0665], ["C", 0.3333, 0.8333, 0.0665], ["C", 0.1667, 1.0, 0.0665], ["C", 0.3333, 0.3333, 0.0665], ["C", 0.5, 0.6667, 0.0665], ["C", 0.5, 0.1667, 0.0665], ["C", 0.6667, 0.5, 0.0665], ["C", 0.8333, 0.8333, 0.0665], ["C", 0.6667, 1.0, 0.0665], ["C", 0.8333, 0.3333, 0.0665], ["C", 0.0, 0.6667, 0.0665], ["C", 0.0, 0.1667, 0.0665], ["Si", 0.1667, 0.5, 0.1065], ["Si", 0.3333, 0.8333, 0.1065], ["Si", 0.1667, 1.0, 0.1065], ["Si", 0.3333, 0.3333, 0.1065], ["Si", 0.5, 0.6667, 0.1065], ["Si", 0.5, 0.1667, 0.1065], ["Si", 0.6667, 0.5, 0.1065], ["Si", 0.8333, 0.8333, 0.1065], ["Si", 0.6667, 1.0, 0.1065], ["Si", 0.8333, 0.3333, 0.1065], ["Si", 0.0, 0.6667, 0.1065], ["Si", 0.0, 0.1667, 0.1065], ["C", 0.1667, 0.6667, 0.1198], ["C", 0.3333, 0.0, 0.1198], ["C", 0.1667, 0.1667, 0.1198], ["C", 0.3333, 0.5, 0.1198], ["C", 0.5, 0.8333, 0.1198], ["C", 0.5, 0.3333, 0.1198], ["C", 0.6667, 0.6667, 0.1198], ["C", 0.8333, 0.0, 0.1198], ["C", 0.6667, 0.1667, 0.1198], ["C", 0.8333, 0.5, 0.1198], ["C", 0.0, 0.8333, 0.1198], ["C", 0.0, 0.3333, 0.1198], ["Si", 0.1667, 0.6667, 0.1598], ["Si", 0.3333, 0.0, 0.1598], ["Si", 0.1667, 0.1667, 0.1598], ["Si", 0.3333, 0.5, 0.1598], ["Si", 0.5, 0.8333, 0.1598], ["Si", 0.5, 0.3333, 0.1598], ["Si", 0.6667, 0.6667, 0.1598], ["Si", 0.8333, 0.0, 0.1598], ["Si", 0.6667, 0.1667, 0.1598], ["Si", 0.8333, 0.5, 0.1598], ["Si", 0.0, 0.8333, 0.1598], ["Si", 0.0, 0.3333, 0.1598], ["C", 1.0, 0.5, 0.173], ["C", 0.1667, 0.8333, 0.173], ["C", 0.0, 0.0, 0.173], ["C", 0.1667, 0.3333, 0.173], ["C", 0.3333, 0.6667, 0.173], ["C", 0.3333, 0.1667, 0.173], ["C", 0.5, 0.5, 0.173], ["C", 0.6667, 0.8333, 0.173], ["C", 0.5, 1.0, 0.173], ["C", 0.6667, 0.3333, 0.173], ["C", 0.8333, 0.6667, 0.173], ["C", 0.8333, 0.1667, 0.173], ["Si", 1.0, 0.5, 0.213], ["Si", 0.1667, 0.8333, 0.213], ["Si", 0.0, 0.0, 0.213], ["Si", 0.1667, 0.3333, 0.213], ["Si", 0.3333, 0.6667, 0.213], ["Si", 0.3333, 0.1667, 0.213], ["Si", 0.5, 0.5, 0.213], ["Si", 0.6667, 0.8333, 0.213], ["Si", 0.5, 1.0, 0.213], ["Si", 0.6667, 0.3333, 0.213], ["Si", 0.8333, 0.6667, 0.213], ["Si", 0.8333, 0.1667, 0.213], ["C", 0.1667, 0.6667, 0.2264], ["C", 0.3333, 0.0, 0.2264], ["C", 0.1667, 0.1667, 0.2264], ["C", 0.3333, 0.5, 0.2264], ["C", 0.5, 0.8333, 0.2264], ["C", 0.5, 0.3333, 0.2264], ["C", 0.6667, 0.6667, 0.2264], ["C", 0.8333, 0.0, 0.2264], ["C", 0.6667, 0.1667, 0.2264], ["C", 0.8333, 0.5, 0.2264], ["C", 0.0, 0.8333, 0.2264], ["C", 0.0, 0.3333, 0.2264], ["H", 0.1667, 0.6667, 0.249], ["H", 0.3333, 0.0, 0.249], ["H", 0.1667, 0.1667, 0.249], ["H", 0.3333, 0.5, 0.249], ["H", 0.5, 0.8333, 0.249], ["H", 0.5, 0.3333, 0.249], ["H", 0.6667, 0.6667, 0.249], ["H", 0.8333, 0.0, 0.249], ["H", 0.6667, 0.1667, 0.249], ["H", 0.8333, 0.5, 0.249], ["H", 0.0, 0.8333, 0.249], ["H", 0.0, 0.3333, 0.249], ["O", 0.5546, 0.4957, 0.8849], ["O", 0.9001, 0.8168, 0.7703], ["O", 0.5119, 0.1102, 0.6584], ["Ge", 0.9597, 0.8427, 0.6806], ["Ga", 0.6352, 0.0932, 0.8825], ["Ge", 0.0953, 0.5779, 0.8899], ["O", 0.8737, 0.3875, 0.6699], ["O", 0.1718, 0.8451, 0.7646], ["Ge", 0.058, 0.9014, 0.7482], ["O", 0.0087, 0.4972, 0.6147], ["O", 0.3377, 0.1579, 0.7035], ["O", 0.1256, 0.8409, 0.8682], ["Ga", 0.4287, 0.0469, 0.6919], ["Ga", 0.2391, 0.3878, 0.7884], ["O", 0.9068, 0.7031, 0.8233], ["O", 0.3298, 0.6994, 0.9633], ["O", 0.488, 0.9809, 0.6125], ["Ge", 0.3246, 0.2037, 0.7401], ["O", 0.4118, 0.5735, 0.7825], ["O", 0.2955, 0.1685, 0.9638], ["O", 0.2701, 0.2916, 0.8168], ["O", 0.0035, 0.1744, 0.9262], ["O", 0.4902, 0.5104, 0.6131], ["O", 0.041, 0.0117, 0.8384], ["Ga", 0.306, 0.7116, 0.6894], ["O", 0.5176, 0.6007, 0.6611], ["O", 0.2767, 0.6518, 0.8814], ["Ga", 0.0057, 0.3348, 0.9462], ["Ga", 0.832, 0.3498, 0.8524], ["Ga", 0.6876, 0.3459, 0.7269], ["O", 0.6688, 0.3293, 0.6145], ["O", 0.025, 0.0437, 0.6164], ["O", 0.1355, 0.0875, 0.7477], ["Ge", 0.9782, 0.8322, 0.8505], ["O", 0.1503, 0.3212, 0.9661], ["O", 0.8269, 0.1753, 0.9669], ["Ga", 0.9289, 0.3373, 0.6376], ["Ge", 0.3341, 0.8361, 0.6282], ["Ga", 0.5255, 0.514, 0.7553], ["O", 0.4032, 0.7338, 0.827], ["O", 0.6603, 0.3347, 0.9662], ["O", 0.9972, 0.0009, 0.9669], ["Ge", 0.641, 0.6653, 0.8676], ["Ge", 0.352, 0.943, 0.752], ["Ga", 0.9909, 0.2306, 0.89], ["O", 0.8274, 0.7751, 0.8731], ["O", 0.5715, 0.7748, 0.8791], ["O", 0.7837, 0.0132, 0.7407], ["O", 0.8342, 0.6614, 0.9673], ["O", 0.3302, 0.1665, 0.8651], ["O", 0.6664, 0.5397, 0.7814], ["O", 0.2881, 0.3041, 0.6545], ["O", 0.5113, 0.9457, 0.7629], ["Ge", 0.5238, 0.2509, 0.6384], ["Ge", 0.1879, 0.1848, 0.8458], ["O", 0.0639, 0.3724, 0.7817], ["O", 0.6113, 0.1485, 0.7158], ["Ge", 0.6691, 0.0815, 0.7452], ["O", 0.8299, 0.1872, 0.8687], ["O", 0.9598, 0.8344, 0.7174], ["O", 0.143, 0.2857, 0.8676], ["O", 0.8118, 0.6635, 0.6161], ["Ge", 0.3464, 0.488, 0.6372], ["Ge", 0.4265, 0.783, 0.8628], ["O", 0.8412, 0.1793, 0.615], ["Ga", 0.5093, 0.3242, 0.871], ["Ge", 0.1045, 0.1571, 0.6459], ["Ge", 0.5224, 0.6957, 0.8086], ["Ga", 0.6784, 0.6888, 0.6358], ["O", 0.6308, 0.6839, 0.7329], ["O", 0.8418, 0.5164, 0.7179], ["O", 0.5343, 0.3815, 0.7279], ["O", 0.5649, 0.3816, 0.6647], ["O", 0.1106, 0.69, 0.9189], ["O", 0.1886, 0.3621, 0.6138], ["Ge", 0.1305, 0.1245, 0.9436], ["Ge", 0.8472, 0.6451, 0.7892], ["O", 0.9422, 0.5604, 0.7771], ["O", 0.3665, 0.1804, 0.6152], ["O", 0.6628, 0.825, 0.6147], ["O", 0.3111, 0.8425, 0.6639], ["O", 0.5119, 0.0062, 0.966], ["O", 0.6467, 0.2732, 0.8711], ["Ga", 0.1545, 0.4023, 0.6875], ["O", 0.1428, 0.8162, 0.9655], ["O", 0.3384, 0.3479, 0.7603], ["O", 0.7689, 0.2714, 0.7576], ["O", 0.6736, 0.8678, 0.965], ["O", 0.7972, 0.5282, 0.9202], ["O", 0.7756, 0.7868, 0.6723], ["O", 0.1503, 0.0542, 0.9123], ["O", 0.5186, 0.5065, 0.9635], ["Ga", 0.9555, 0.6276, 0.9431], ["O", 0.1826, 0.8358, 0.6135], ["O", 0.9752, 0.528, 0.8623], ["O", 0.0225, 0.252, 0.6627], ["O", 0.6941, 0.0568, 0.9158], ["O", 0.9917, 0.4886, 0.9655], ["Ga", 0.2487, 0.9863, 0.8921], ["O", 0.3171, 0.8942, 0.716], ["Ge", 0.9535, 0.5455, 0.6891], ["Ga", 0.6636, 0.4889, 0.947], ["Ga", 0.2859, 0.8176, 0.9414], ["O", 0.9989, 0.7068, 0.671], ["O", 0.3411, 0.6805, 0.6134], ["Ga", 0.6004, 0.7163, 0.6944], ["O", 0.0817, 0.0196, 0.6701], ["O", 0.4781, 0.9654, 0.863], ["O", 0.3683, 0.956, 0.9148], ["O", 0.8059, 0.3219, 0.8151], ["O", 0.2526, 0.5465, 0.6603], ["O", 0.2991, 0.4024, 0.7076], ["O", 0.0307, 0.4095, 0.909], ["Ga", 0.7355, 0.8398, 0.7575], ["Ga", 0.4152, 0.3484, 0.688], ["O", 0.4103, 0.1256, 0.7592], ["Ge", 0.9086, 0.3845, 0.7847], ["Ge", 0.6696, 0.0181, 0.9505], ["O", 0.6708, 0.8383, 0.7928], ["O", 0.1219, 0.5573, 0.7027], ["O", 0.5843, 0.6121, 0.8327], ["O", 0.491, 0.7955, 0.701]]}, "structure_after_r2scan": {"lattice_angstrom": [[9.228, 5.328, 0.0], [-9.228, 5.328, 0.0], [0.0, 0.0, 47.279]], "sites_fractional": [["Si", 0.002, 0.4982, 0.5805], ["Si", 0.1682, 0.8329, 0.5793], ["Si", 0.005, 0.0071, 0.581], ["Si", 0.1704, 0.3379, 0.5786], ["Si", 0.3359, 0.6677, 0.5775], ["Si", 0.3423, 0.1677, 0.5801], ["Si", 0.4989, 0.4997, 0.5773], ["Si", 0.6676, 0.8314, 0.5805], ["Si", 0.501, 0.9969, 0.5777], ["Si", 0.6695, 0.3329, 0.5796], ["Si", 0.8297, 0.6642, 0.5817], ["Si", 0.8349, 0.1663, 0.58], ["C", 0.167, 0.6659, 0.5662], ["C", 0.3342, 0.9997, 0.5657], ["C", 0.1732, 0.1697, 0.5674], ["C", 0.3345, 0.5017, 0.565], ["C", 0.5032, 0.8326, 0.5653], ["C", 0.5037, 0.3345, 0.5661], ["C", 0.6671, 0.6658, 0.566], ["C", 0.8354, 0.9997, 0.5673], ["C", 0.6678, 0.1659, 0.5664], ["C", 0.8357, 0.5009, 0.5674], ["C", 0.9999, 0.8346, 0.5687], ["C", 0.0014, 0.3324, 0.5661], ["Si", 0.1663, 0.6662, 0.5263], ["Si", 0.3331, 0.0, 0.5262], ["Si", 0.1678, 0.1668, 0.5268], ["Si", 0.3333, 0.5005, 0.5256], ["Si", 0.5009, 0.8331, 0.5259], ["Si", 0.5008, 0.3333, 0.5262], ["Si", 0.667, 0.6666, 0.5264], ["Si", 0.8336, 0.9998, 0.527], ["Si", 0.667, 0.1665, 0.5264], ["Si", 0.8336, 0.5003, 0.527], ["Si", 0.9995, 0.8334, 0.5273], ["Si", 1.0, 0.333, 0.5265], ["C", 0.1667, 0.5, 0.5132], ["C", 0.3333, 0.8333, 0.5132], ["C", 0.1667, 1.0, 0.5132], ["C", 0.3333, 0.3333, 0.5132], ["C", 0.5, 0.6667, 0.5132], ["C", 0.5, 0.1667, 0.5132], ["C", 0.6667, 0.5, 0.5132], ["C", 0.8333, 0.8333, 0.5132], ["C", 0.6667, 1.0, 0.5132], ["C", 0.8333, 0.3333, 0.5132], ["C", 0.0, 0.6667, 0.5132], ["C", 0.0, 0.1667, 0.5132], ["Si", 0.1667, 0.5, 0.4731], ["Si", 0.3333, 0.8333, 0.4731], ["Si", 0.1667, 1.0, 0.4731], ["Si", 0.3333, 0.3333, 0.4731], ["Si", 0.5, 0.6667, 0.4731], ["Si", 0.5, 0.1667, 0.4731], ["Si", 0.6667, 0.5, 0.4731], ["Si", 0.8333, 0.8333, 0.4731], ["Si", 0.6667, 1.0, 0.4731], ["Si", 0.8333, 0.3333, 0.4731], ["Si", 0.0, 0.6667, 0.4731], ["Si", 0.0, 0.1667, 0.4731], ["C", 0.1667, 0.6667, 0.4598], ["C", 0.3333, 0.0, 0.4598], ["C", 0.1667, 0.1667, 0.4598], ["C", 0.3333, 0.5, 0.4598], ["C", 0.5, 0.8333, 0.4598], ["C", 0.5, 0.3333, 0.4598], ["C", 0.6667, 0.6667, 0.4598], ["C", 0.8333, 0.0, 0.4598], ["C", 0.6667, 0.1667, 0.4598], ["C", 0.8333, 0.5, 0.4598], ["C", 0.0, 0.8333, 0.4598], ["C", 0.0, 0.3333, 0.4598], ["Si", 0.1667, 0.6667, 0.4198], ["Si", 0.3333, 0.0, 0.4198], ["Si", 0.1667, 0.1667, 0.4198], ["Si", 0.3333, 0.5, 0.4198], ["Si", 0.5, 0.8333, 0.4198], ["Si", 0.5, 0.3333, 0.4198], ["Si", 0.6667, 0.6667, 0.4198], ["Si", 0.8333, 0.0, 0.4198], ["Si", 0.6667, 0.1667, 0.4198], ["Si", 0.8333, 0.5, 0.4198], ["Si", 0.0, 0.8333, 0.4198], ["Si", 0.0, 0.3333, 0.4198], ["C", 1.0, 0.5, 0.4067], ["C", 0.1667, 0.8333, 0.4067], ["C", 0.0, 0.0, 0.4067], ["C", 0.1667, 0.3333, 0.4067], ["C", 0.3333, 0.6667, 0.4067], ["C", 0.3333, 0.1667, 0.4067], ["C", 0.5, 0.5, 0.4067], ["C", 0.6667, 0.8333, 0.4067], ["C", 0.5, 1.0, 0.4067], ["C", 0.6667, 0.3333, 0.4067], ["C", 0.8333, 0.6667, 0.4067], ["C", 0.8333, 0.1667, 0.4067], ["Si", 1.0, 0.5, 0.3666], ["Si", 0.1667, 0.8333, 0.3666], ["Si", 0.0, 0.0, 0.3666], ["Si", 0.1667, 0.3333, 0.3666], ["Si", 0.3333, 0.6667, 0.3666], ["Si", 0.3333, 0.1667, 0.3666], ["Si", 0.5, 0.5, 0.3666], ["Si", 0.6667, 0.8333, 0.3666], ["Si", 0.5, 1.0, 0.3666], ["Si", 0.6667, 0.3333, 0.3666], ["Si", 0.8333, 0.6667, 0.3666], ["Si", 0.8333, 0.1667, 0.3666], ["C", 0.1667, 0.6667, 0.3533], ["C", 0.3333, 0.0, 0.3533], ["C", 0.1667, 0.1667, 0.3533], ["C", 0.3333, 0.5, 0.3533], ["C", 0.5, 0.8333, 0.3533], ["C", 0.5, 0.3333, 0.3533], ["C", 0.6667, 0.6667, 0.3533], ["C", 0.8333, 0.0, 0.3533], ["C", 0.6667, 0.1667, 0.3533], ["C", 0.8333, 0.5, 0.3533], ["C", 0.0, 0.8333, 0.3533], ["C", 0.0, 0.3333, 0.3533], ["H", 0.1667, 0.6667, 0.3306], ["H", 0.3333, 0.0, 0.3306], ["H", 0.1667, 0.1667, 0.3306], ["H", 0.3333, 0.5, 0.3306], ["H", 0.5, 0.8333, 0.3306], ["H", 0.5, 0.3333, 0.3306], ["H", 0.6667, 0.6667, 0.3306], ["H", 0.8333, 0.0, 0.3306], ["H", 0.6667, 0.1667, 0.3306], ["H", 0.8333, 0.5, 0.3306], ["H", 0.0, 0.8333, 0.3306], ["H", 0.0, 0.3333, 0.3306], ["Si", 0.9961, 0.4968, 0.0009], ["Si", 0.1602, 0.8284, 0.9997], ["Si", 0.9974, 0.9984, 0.0015], ["Si", 0.1663, 0.3345, 0.0008], ["Si", 0.3315, 0.67, 0.9982], ["Si", 0.324, 0.1659, 0.9978], ["Si", 0.5006, 0.5, 0.9978], ["Si", 0.6654, 0.8351, 0.0004], ["Si", 0.4993, 0.0, 0.0007], ["Si", 0.6617, 0.3309, 0.9999], ["Si", 0.8326, 0.6664, 0.0016], ["Si", 0.8326, 0.1677, 0.0024], ["C", 0.1637, 0.6645, 0.0131], ["C", 0.3299, 0.9995, 0.0112], ["C", 0.1637, 0.1667, 0.0138], ["C", 0.3348, 0.5033, 0.0116], ["C", 0.4978, 0.833, 0.0134], ["C", 0.4937, 0.3304, 0.0123], ["C", 0.6652, 0.6677, 0.0127], ["C", 0.8318, 0.0002, 0.014], ["C", 0.6648, 0.1663, 0.0138], ["C", 0.8304, 0.4978, 0.0139], ["C", 0.9987, 0.8327, 0.014], ["C", 0.9988, 0.3333, 0.014], ["Si", 0.1662, 0.6662, 0.0531], ["Si", 0.3327, 0.0001, 0.0525], ["Si", 0.1668, 0.1669, 0.0533], ["Si", 0.3344, 0.5011, 0.0524], ["Si", 0.4993, 0.8327, 0.0532], ["Si", 0.4981, 0.3325, 0.0525], ["Si", 0.6659, 0.6667, 0.053], ["Si", 0.833, 0.9998, 0.0537], ["Si", 0.6661, 0.1666, 0.0536], ["Si", 0.8328, 0.4994, 0.0534], ["Si", 0.0, 0.833, 0.0536], ["Si", 0.9998, 0.3334, 0.0537], ["C", 0.1667, 0.5, 0.0665], ["C", 0.3333, 0.8333, 0.0665], ["C", 0.1667, 1.0, 0.0665], ["C", 0.3333, 0.3333, 0.0665], ["C", 0.5, 0.6667, 0.0665], ["C", 0.5, 0.1667, 0.0665], ["C", 0.6667, 0.5, 0.0665], ["C", 0.8333, 0.8333, 0.0665], ["C", 0.6667, 1.0, 0.0665], ["C", 0.8333, 0.3333, 0.0665], ["C", 0.0, 0.6667, 0.0665], ["C", 0.0, 0.1667, 0.0665], ["Si", 0.1667, 0.5, 0.1065], ["Si", 0.3333, 0.8333, 0.1065], ["Si", 0.1667, 1.0, 0.1065], ["Si", 0.3333, 0.3333, 0.1065], ["Si", 0.5, 0.6667, 0.1065], ["Si", 0.5, 0.1667, 0.1065], ["Si", 0.6667, 0.5, 0.1065], ["Si", 0.8333, 0.8333, 0.1065], ["Si", 0.6667, 1.0, 0.1065], ["Si", 0.8333, 0.3333, 0.1065], ["Si", 0.0, 0.6667, 0.1065], ["Si", 0.0, 0.1667, 0.1065], ["C", 0.1667, 0.6667, 0.1198], ["C", 0.3333, 0.0, 0.1198], ["C", 0.1667, 0.1667, 0.1198], ["C", 0.3333, 0.5, 0.1198], ["C", 0.5, 0.8333, 0.1198], ["C", 0.5, 0.3333, 0.1198], ["C", 0.6667, 0.6667, 0.1198], ["C", 0.8333, 0.0, 0.1198], ["C", 0.6667, 0.1667, 0.1198], ["C", 0.8333, 0.5, 0.1198], ["C", 0.0, 0.8333, 0.1198], ["C", 0.0, 0.3333, 0.1198], ["Si", 0.1667, 0.6667, 0.1598], ["Si", 0.3333, 0.0, 0.1598], ["Si", 0.1667, 0.1667, 0.1598], ["Si", 0.3333, 0.5, 0.1598], ["Si", 0.5, 0.8333, 0.1598], ["Si", 0.5, 0.3333, 0.1598], ["Si", 0.6667, 0.6667, 0.1598], ["Si", 0.8333, 0.0, 0.1598], ["Si", 0.6667, 0.1667, 0.1598], ["Si", 0.8333, 0.5, 0.1598], ["Si", 0.0, 0.8333, 0.1598], ["Si", 0.0, 0.3333, 0.1598], ["C", 1.0, 0.5, 0.173], ["C", 0.1667, 0.8333, 0.173], ["C", 0.0, 0.0, 0.173], ["C", 0.1667, 0.3333, 0.173], ["C", 0.3333, 0.6667, 0.173], ["C", 0.3333, 0.1667, 0.173], ["C", 0.5, 0.5, 0.173], ["C", 0.6667, 0.8333, 0.173], ["C", 0.5, 1.0, 0.173], ["C", 0.6667, 0.3333, 0.173], ["C", 0.8333, 0.6667, 0.173], ["C", 0.8333, 0.1667, 0.173], ["Si", 1.0, 0.5, 0.213], ["Si", 0.1667, 0.8333, 0.213], ["Si", 0.0, 0.0, 0.213], ["Si", 0.1667, 0.3333, 0.213], ["Si", 0.3333, 0.6667, 0.213], ["Si", 0.3333, 0.1667, 0.213], ["Si", 0.5, 0.5, 0.213], ["Si", 0.6667, 0.8333, 0.213], ["Si", 0.5, 1.0, 0.213], ["Si", 0.6667, 0.3333, 0.213], ["Si", 0.8333, 0.6667, 0.213], ["Si", 0.8333, 0.1667, 0.213], ["C", 0.1667, 0.6667, 0.2264], ["C", 0.3333, 0.0, 0.2264], ["C", 0.1667, 0.1667, 0.2264], ["C", 0.3333, 0.5, 0.2264], ["C", 0.5, 0.8333, 0.2264], ["C", 0.5, 0.3333, 0.2264], ["C", 0.6667, 0.6667, 0.2264], ["C", 0.8333, 0.0, 0.2264], ["C", 0.6667, 0.1667, 0.2264], ["C", 0.8333, 0.5, 0.2264], ["C", 0.0, 0.8333, 0.2264], ["C", 0.0, 0.3333, 0.2264], ["H", 0.1667, 0.6667, 0.249], ["H", 0.3333, 0.0, 0.249], ["H", 0.1667, 0.1667, 0.249], ["H", 0.3333, 0.5, 0.249], ["H", 0.5, 0.8333, 0.249], ["H", 0.5, 0.3333, 0.249], ["H", 0.6667, 0.6667, 0.249], ["H", 0.8333, 0.0, 0.249], ["H", 0.6667, 0.1667, 0.249], ["H", 0.8333, 0.5, 0.249], ["H", 0.0, 0.8333, 0.249], ["H", 0.0, 0.3333, 0.249], ["O", 0.5409, 0.4422, 0.8861], ["O", 0.8904, 0.7666, 0.7698], ["O", 0.5187, 0.1053, 0.659], ["Ge", 0.945, 0.8123, 0.6806], ["Ga", 0.6367, 0.0549, 0.8821], ["Ge", 0.0856, 0.558, 0.8898], ["O", 0.86, 0.3659, 0.6687], ["O", 0.1583, 0.7893, 0.7626], ["Ge", 0.0479, 0.8538, 0.7476], ["O", 0.0047, 0.4905, 0.6147], ["O", 0.3261, 0.1179, 0.7025], ["O", 0.1176, 0.7929, 0.8681], ["Ga", 0.4201, 0.0092, 0.6895], ["Ga", 0.2266, 0.3341, 0.7879], ["O", 0.908, 0.6607, 0.8221], ["O", 0.3314, 0.6887, 0.9638], ["O", 0.4889, 0.9778, 0.6123], ["Ge", 0.3232, 0.1579, 0.74], ["O", 0.4014, 0.5185, 0.7838], ["O", 0.2926, 0.1577, 0.9627], ["O", 0.2516, 0.2293, 0.8153], ["O", 0.0226, 0.1666, 0.9264], ["O", 0.4856, 0.5001, 0.6125], ["O", 0.0269, 0.9627, 0.8401], ["Ga", 0.2966, 0.6848, 0.689], ["O", 0.5047, 0.5856, 0.6594], ["O", 0.2647, 0.6164, 0.8809], ["Ga", 0.0097, 0.3267, 0.9467], ["Ga", 0.8275, 0.3133, 0.8525], ["Ga", 0.6801, 0.2972, 0.7266], ["O", 0.6693, 0.325, 0.6145], ["O", 0.0187, 0.03, 0.616], ["O", 0.1331, 0.0396, 0.7479], ["Ge", 0.9679, 0.7818, 0.8506], ["O", 0.1568, 0.3306, 0.9666], ["O", 0.8293, 0.1689, 0.9662], ["Ga", 0.9227, 0.3271, 0.6361], ["Ge", 0.3372, 0.8295, 0.6272], ["Ga", 0.5146, 0.4634, 0.7557], ["O", 0.3985, 0.6822, 0.8281], ["O", 0.6588, 0.3299, 0.9658], ["O", 0.9928, 0.9888, 0.9672], ["Ge", 0.63, 0.6114, 0.8689], ["Ge", 0.3398, 0.8916, 0.7509], ["Ga", 0.9969, 0.2121, 0.8906], ["O", 0.8168, 0.7211, 0.8727], ["O", 0.5602, 0.7197, 0.8805], ["O", 0.7701, 0.9598, 0.7405], ["O", 0.8338, 0.6571, 0.9671], ["O", 0.3169, 0.1175, 0.8652], ["O", 0.6568, 0.4944, 0.782], ["O", 0.2694, 0.2768, 0.6533], ["O", 0.4978, 0.8914, 0.7616], ["Ge", 0.5228, 0.2393, 0.6378], ["Ge", 0.1745, 0.1368, 0.846], ["O", 0.052, 0.3208, 0.7812], ["O", 0.6021, 0.0999, 0.715], ["Ge", 0.6557, 0.0288, 0.7442], ["O", 0.8335, 0.1559, 0.8687], ["O", 0.9411, 0.7992, 0.7175], ["O", 0.1412, 0.2494, 0.8667], ["O", 0.8083, 0.6567, 0.616], ["Ge", 0.3384, 0.4719, 0.6363], ["Ge", 0.4225, 0.7377, 0.8635], ["O", 0.8378, 0.169, 0.6143], ["Ga", 0.4973, 0.2732, 0.8714], ["Ge", 0.0853, 0.1306, 0.6466], ["Ge", 0.5148, 0.6408, 0.8096], ["Ga", 0.6674, 0.6748, 0.6343], ["O", 0.6152, 0.6315, 0.7327], ["O", 0.8271, 0.4741, 0.7184], ["O", 0.5241, 0.3254, 0.7304], ["O", 0.5476, 0.3647, 0.6645], ["O", 0.1085, 0.6711, 0.919], ["O", 0.1843, 0.3591, 0.6132], ["Ge", 0.1272, 0.0934, 0.9428], ["Ge", 0.8389, 0.5966, 0.7888], ["O", 0.9295, 0.5082, 0.7762], ["O", 0.3674, 0.1712, 0.6148], ["O", 0.661, 0.8189, 0.6147], ["O", 0.3266, 0.8303, 0.6636], ["O", 0.5138, 0.0011, 0.9654], ["O", 0.6387, 0.2292, 0.8699], ["Ga", 0.1466, 0.3783, 0.6868], ["O", 0.1438, 0.8094, 0.9649], ["O", 0.3234, 0.3002, 0.7587], ["O", 0.7589, 0.2194, 0.7572], ["O", 0.673, 0.8583, 0.9655], ["O", 0.7968, 0.5242, 0.9202], ["O", 0.761, 0.7533, 0.6727], ["O", 0.1316, 0.0027, 0.9129], ["O", 0.5179, 0.503, 0.9635], ["Ga", 0.9546, 0.6192, 0.9437], ["O", 0.1843, 0.831, 0.614], ["O", 0.9633, 0.4951, 0.8621], ["O", 0.0087, 0.2299, 0.6628], ["O", 0.6981, 0.0335, 0.9161], ["O", 0.9892, 0.4813, 0.9654], ["Ga", 0.2348, 0.9428, 0.8923], ["O", 0.3044, 0.8565, 0.7145], ["Ge", 0.9425, 0.5172, 0.6896], ["Ga", 0.6639, 0.4857, 0.9475], ["Ga", 0.2859, 0.8013, 0.9421], ["O", 0.9966, 0.6834, 0.6724], ["O", 0.3407, 0.6735, 0.6132], ["Ga", 0.5833, 0.6739, 0.6947], ["O", 0.0619, 0.9907, 0.6702], ["O", 0.4864, 0.9223, 0.862], ["O", 0.3684, 0.9288, 0.9134], ["O", 0.7987, 0.2778, 0.8152], ["O", 0.2409, 0.5253, 0.66], ["O", 0.2914, 0.3748, 0.7063], ["O", 0.023, 0.3872, 0.9086], ["Ga", 0.7232, 0.7865, 0.7572], ["Ga", 0.3867, 0.3015, 0.6861], ["O", 0.4013, 0.0732, 0.7592], ["Ge", 0.8972, 0.3334, 0.7844], ["Ge", 0.6712, 0.0083, 0.9511], ["O", 0.66, 0.7824, 0.7928], ["O", 0.1105, 0.5283, 0.7026], ["O", 0.5774, 0.5575, 0.8337], ["O", 0.4748, 0.7515, 0.7036]]}, "definitions": "The barrier for holes is the channel's valence edge less the insulator's, and that for electrons is the insulator's conduction edge less the channel's. By our own rule, the glass's valence edge passes over one filled level for every 20 anions, which in oxides usually puts it 0.2 to 0.7 eV under the highest, and with nitrogen can put it further. Its conduction edge passes over up to as many empty levels that are spread over fewer than ten atoms.", "run_times": ["r²SCAN and HSE06 on the channel's crystal (8 atoms): 8 s on 16 vCPUs (Intel Xeon).", "melt, quench and vibrations of the glass with PET-MAD, 6 runs (121 atoms): 2,580 to 3,208 s each on 4 vCPUs (AMD EPYC).", "r²SCAN relaxation of the glass in the DFT code, 6 runs (121 atoms): 182 to 1,149 s each on 16 vCPUs (AMD EPYC, Intel Xeon).", "levels of the glass in the DFT code, once with HSE06 and twice with dielectric-dependent PBE0, 6 runs (121 atoms): 630 to 1,525 s each on 16 vCPUs (AMD EPYC, Intel Xeon).", "melt and quench of the insulator on the channel with PET-MAD, 10 runs (290 atoms): 1,014 to 2,062 s each on 16 vCPUs (AMD EPYC, Intel Xeon).", "r²SCAN relaxation of the stack in the DFT code, 10 runs (386 atoms): 185 to 809 s each on 16 vCPUs (Intel Xeon)."]}